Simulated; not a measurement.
{"formula": "ZrCu2Zn10", "space_group": "Fmmm", "property": "orbital make-up of the electronic states", "method": {"name": "r²SCAN, with Löwdin's projections of the states", "program": "our DFT code", "known_error": "In our tests on 61 crystals, our DFT code and VASP agreed within 0.05 eV on a centre and 1 point on a share nine times in ten, but another choice of orbitals often changes a share by 10 to 60% of itself, and typically moves a centre by 0.1 eV, or by 0.3 for an early metal's d and 0.7 for a metal's p."}, "notes": ["Our DFT code projects the states on free atoms' orbitals, made orthogonal by Löwdin's method, and our own script averages over energy, so counts and shares are approximate.", "A shell's centre is the mean energy of the middle 80% of its filled states, over all its element's atoms, and its marks are the means around their 10% and 90% points. Its count includes its share of the bonds, so a formally empty shell has one too.", "In our tests against measurement (in arXiv:1505.05245 and arXiv:2007.11150), r²SCAN put the d states of Zn and Cd 1.6 to 3.2 eV too high.", "Energies are from the Fermi level, and states are counted down to −12 eV, or −17 for Zr 4d and Zn 3d. A shell may have gaps between its marks, so its centre is a mean and needn't be a level. Weight in a distant band can pull a mark far out, and the centre too.", "Densities of states are of both spins, and are converged to about 5%, except beside narrow peaks and in dips. Those at the Fermi level are averaged over about 0.1 eV, so beside a steep edge they take in its tail."], "caution": "Some of these results are doubtful; see the notes after them.", "values": {"filled_shells": {"Zr 4d": {"electrons_per_atom": 3.8, "centre_eV": -1.81, "lower_mark_eV": -6.0, "upper_mark_eV": -0.3}, "Cu 3d": {"electrons_per_atom": 9.8, "centre_eV": -3.39, "lower_mark_eV": -4.5, "upper_mark_eV": -2.4}, "Zn 3d": {"electrons_per_atom": 10.0, "centre_eV": -7.69, "lower_mark_eV": -8.5, "upper_mark_eV": -7.1}}, "states_at_the_fermi_level_per_eV_per_atom": 0.24, "mean_states_per_eV_per_atom_in_ranges_from_the_fermi_level": {"−1.5 to 0 eV": 0.38, "−0.3 to 0 eV": 0.3, "0 to 0.3 eV": 0.21, "0 to 1.5 eV": 0.22}, "shares_at_the_fermi_level_percent": {"Zr 4d": 31, "Cu 3d": 5, "Zn 3d": 2, "the rest": 62}, "states_at_the_fermi_level_per_eV_per_atom_of_its_element": {"Zr 4d": 0.98, "Cu 3d": 0.078, "Zn 3d": 0.007}}, "structure": {"cell": {"a": 4.986, "b": 12.133, "c": 12.144}, "sites": [["Zr", "4a", 0, 0, 0], ["Cu", "8e", 0.25, 0.25, 0], ["Zn", "8d", 0.25, 0, 0.25], ["Zn", "16m", 0, 0.1087, 0.3951], ["Zn", "16m", 0, 0.1776, 0.1705]], "relaxed_in": "r²SCAN", "starting_structure": "a calculated one from the Alexandria database"}, "ground_state": {"method": "r²SCAN", "program": "our DFT code", "energy_above_hull_meV_per_atom": 3, "magnetic_order": "none"}, "notes_on_the_results": {"notes": ["Within 1.5 eV of the Fermi level the density of states, per eV and atom and averaged over about 0.1 eV, is highest (0.44) at −0.95 eV. Within 1.5 eV of the Fermi level it is lowest (0.15) at +1.35 eV.", "The rest of the states lies in shells that aren't named, such as most elements' outer s, or in no orbital, as between the atoms. At the Fermi level it is so large that the named shells are a poor description. Most metals' empty p shells aren't projected on, so their neighbours' counts and shares take in part of that weight."]}, "run_times": {"this_property": ["Our DFT code, r²SCAN single point with density of states (13 atoms, 8×8×8 k-mesh, 15×15×15 k-mesh for the density of states): 56 s on 16 vCPUs (AMD EPYC)."]}}